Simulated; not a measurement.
{"material": "amorphous SiO₂/largely crystalline HfO₂ with an oxide layer of 50% Sr and 50% V", "family": "dipole layers between amorphous silica and largely crystalline hafnia", "design": {"dopant": "V", "codopant": "Sr", "share": 50}, "added_cations_1e14_per_cm2": {"Sr": 3.63, "V": 3.63}, "method": "Learned potentials made this structure. NEP89 quenched the two films, and PET-MAD relaxed them, and then, with every mass set to 25 u, melted the middle of the stack at 5000 K, held it at 3200 K for 4.5 ps, cooled it to 1400 K in 9 ps and then to 100 K, and relaxed it. r²SCAN at 500 eV (PAW, Γ point, dipole correction) then relaxed it for up to 12 steps, towards 0.12 eV/Å. Atoms tagged 0 stayed where the potentials put them, and those tagged 2 moved as one body. The undoped stacks' and crystalline oxides' values were calculated beforehand in the DFT code, with the same PAW files. A threshold shift is the vacuum step of a blank, which is the same stack with a layer of HfO₂, less this stack's.", "check_against_measurements": "This method missed its check: for six elements, differences between mean shifts were 0.32 V off, where 0.25 was allowed and predicting no change gives 0.44. That supports a large change's direction, and not its size. The other quantities are unchecked. Measured with Sr alone, in other stacks: the most negative of five caps of unknown dose (Kirsch et al., Applied Physics Letters, 2008), whose shifts were 0.25 to 0.6 V in size (Sivasubramani et al., VLSI Symposium 2007). No measured shift was compared for V.", "limits": "There is no silicon channel, gate metal or fixed charge, and the layer was put at the interface by hand. The potentials have no explicit long-range electrostatics. PET-MAD's energies favour large dipoles more than r²SCAN's do, so it probably exaggerates differences between layers. The slab's free faces can set its gap. The melt's height is fixed by an assumed volume for each oxide, which the added thickness mostly repeats.", "note": "This is one small glass. Its step scatters from glass to glass by 0.6 to 1.2 V, depending on the layer, so only the mean of many is a prediction. A state's shares are as the DFT code divides it among the atoms, and another division would give other shares.", "zero_of_the_shifts": "The blank only adds HfO₂ to HfO₂, which should shift nothing, yet its vacuum step lies 0.26 ± 0.05 V from that of the stack with no layer, for an unknown cause. So the zero of these shifts is unsure by about that much, and those from the blank were mostly more negative than the measured ones.", "threshold_shift_of_all_cells_V": {"mean": -0.648, "standard_error": 0.08, "cells": 126, "mean_from_the_stack_with_no_layer": -0.387}, "r2SCAN": {"vacuum_step_hafnia_less_silica_eV": -1.66, "slab_gap_eV": 0.215, "highest_filled_state_shares": {"O": 0.2, "Si": 0.01, "Hf": 0.04, "Sr": 0.01, "V": 0.75}, "lowest_empty_state_shares": {"O": 0.28, "Si": 0.0, "Hf": 0.05, "Sr": 0.0, "V": 0.67}, "threshold_shift_V": 0.101, "largest_force_left_eV_per_angstrom": 1.116, "dopants": {"Sr": {"effective_coordination_number": 4.96, "oxygen_bond_angstrom": 2.517, "share_of_its_oxygens_on_Si": 0.63, "share_of_its_oxygens_on_Hf": 0.32}, "V": {"effective_coordination_number": 3.99, "oxygen_bond_angstrom": 1.766, "share_of_its_oxygens_on_Si": 0.22, "share_of_its_oxygens_on_Hf": 0.72}}, "Si_O_Si_bridges": 40, "oxygens_on_one_Si": 16, "O_O_bonds": 1}, "structure_from_the_learned_potentials": {"cell_angstrom": [10.5, 10.5, 30.0], "elements": "O O Si O O O O Si Si O O Si O O O Si O O Si Si Si O O Si O O O Si O O Si Si O O O O O Si Si O O O Si Si O O Si O O Si O O O O O O O O O Si O Si Si O O O O Si Si O O Si O Hf O Hf O Hf Hf O O Hf Hf O O O O Hf O O O O O O O Hf O Hf O Hf O Hf O O Hf O O Hf O O O Hf O Hf O O O O O Hf O O O Hf O O O O Hf Hf O Hf Hf Hf O O O Hf O O O O O Hf O O Sr O O O Sr Sr O V O O O O O O V O V O Sr V", "tags": "0111010001010011100100100000110011000100101011101110101000011010111101111122111211212222112221121111121221112222222211111211121212211212222112221111111111111111111111", "positions_angstrom": [[2.293, 9.936, 7.465], [7.295, 0.292, 10.762], [6.519, 3.29, 19.76], [2.649, 6.087, 10.43], [10.026, 10.475, 7.67], [9.27, 8.913, 11.65], [7.614, 9.796, 6.361], [3.198, 8.731, 6.871], [0.568, 2.601, 8.938], [3.147, 8.507, 11.607], [9.346, 1.275, 5.573], [3.89, 10.006, 11.914], [1.461, 1.271, 8.946], [9.196, 4.045, 5.705], [10.386, 4.529, 11.602], [6.841, 5.894, 9.999], [2.964, 5.463, 15.694], [6.15, 9.936, 8.517], [1.002, 10.329, 8.365], [10.486, 6.148, 11.623], [3.392, 6.002, 7.747], [3.493, 7.612, 8.023], [4.642, 0.181, 15.716], [0.441, 7.893, 6.07], [5.853, 1.203, 6.555], [0.282, 7.858, 7.712], [1.754, 5.787, 7.813], [6.083, 5.442, 7.012], [7.318, 7.32, 10.656], [4.701, 0.156, 10.63], [0.398, 6.431, 8.522], [9.341, 2.633, 6.494], [9.147, 6.579, 12.408], [3.589, 3.865, 11.373], [2.081, 8.043, 5.798], [0.166, 2.857, 7.396], [4.703, 9.292, 6.389], [2.95, 4.53, 10.023], [6.062, 10.117, 6.9], [10.09, 9.16, 5.489], [8.304, 5.411, 15.426], [6.029, 2.026, 9.016], [9.799, 4.737, 15.669], [9.2, 10.286, 6.265], [0.492, 9.641, 9.792], [1.643, 3.64, 9.675], [9.785, 10.202, 10.781], [9.614, 5.577, 7.927], [8.483, 0.211, 9.869], [4.764, 4.795, 12.215], [9.784, 2.738, 9.893], [6.267, 6.156, 8.455], [3.892, 6.133, 12.703], [4.55, 5.86, 6.546], [6.587, 9.254, 17.158], [10.116, 6.56, 5.558], [7.469, 5.895, 6.239], [5.995, 3.833, 7.016], [8.076, 2.392, 7.474], [6.013, 0.513, 9.723], [1.971, 0.222, 16.323], [9.087, 5.544, 6.35], [8.996, 3.758, 10.924], [3.85, 4.76, 8.717], [10.403, 0.649, 11.902], [1.268, 6.837, 12.41], [5.672, 5.316, 10.962], [2.822, 6.936, 11.802], [6.465, 2.39, 7.498], [0.395, 5.894, 15.495], [0.12, 6.639, 10.078], [8.127, 7.798, 11.992], [6.217, 4.466, 20.87], [8.478, 0.493, 20.364], [4.667, 0.421, 22.501], [8.159, 1.683, 24.08], [3.41, 7.5, 17.122], [1.063, 5.486, 20.293], [3.227, 3.475, 18.958], [6.405, 2.834, 24.509], [4.682, 7.899, 19.331], [6.572, 8.474, 19.075], [9.905, 4.269, 22.978], [10.013, 9.735, 20.963], [4.667, 5.671, 22.496], [9.912, 0.392, 24.454], [1.156, 0.426, 22.497], [4.661, 6.93, 24.078], [7.536, 10.457, 15.008], [5.128, 2.502, 19.406], [9.915, 8.084, 24.507], [8.163, 8.399, 22.694], [4.664, 8.398, 22.689], [6.654, 6.963, 20.466], [2.714, 1.782, 20.105], [4.66, 1.683, 24.08], [8.379, 9.426, 19.072], [4.537, 6.13, 20.407], [2.534, 6.968, 20.163], [4.639, 6.034, 16.494], [6.268, 10.001, 20.488], [1.157, 1.684, 24.079], [7.247, 8.216, 13.253], [1.156, 3.15, 22.688], [1.158, 6.934, 24.074], [9.894, 6.826, 19.846], [3.021, 4.556, 20.824], [6.005, 9.059, 14.558], [6.416, 0.393, 24.452], [4.659, 3.145, 22.685], [2.909, 5.641, 24.44], [9.912, 9.521, 22.981], [8.155, 5.676, 22.497], [2.908, 4.264, 22.975], [8.157, 3.149, 22.69], [1.151, 5.674, 22.494], [9.45, 4.505, 17.304], [1.916, 7.988, 15.004], [6.248, 4.724, 16.695], [10.048, 8.369, 18.461], [7.404, 2.116, 20.32], [2.909, 8.081, 24.506], [2.965, 9.749, 20.793], [4.438, 0.588, 20.302], [9.844, 4.5, 20.882], [6.41, 5.641, 24.453], [4.411, 5.173, 18.615], [6.409, 8.083, 24.511], [2.778, 8.426, 18.767], [6.415, 9.516, 22.983], [8.167, 0.426, 22.499], [1.138, 0.449, 20.441], [8.244, 5.682, 20.332], [6.408, 4.268, 22.98], [3.235, 2.375, 17.258], [9.907, 2.835, 24.507], [2.909, 0.392, 24.448], [8.161, 6.931, 24.081], [2.908, 2.833, 24.505], [3.896, 10.313, 18.426], [5.507, 7.331, 15.379], [1.162, 8.401, 22.683], [9.906, 5.642, 24.45], [2.912, 9.517, 22.98], [8.096, 4.845, 10.086], [1.067, 9.627, 18.865], [0.164, 2.24, 17.32], [8.38, 1.113, 17.318], [8.251, 3.022, 12.071], [1.083, 7.294, 17.724], [1.413, 2.42, 12.176], [0.951, 9.385, 13.245], [10.055, 3.304, 15.056], [3.477, 0.662, 16.807], [2.696, 0.423, 12.426], [4.938, 9.68, 13.09], [5.42, 4.018, 13.398], [10.122, 1.492, 19.705], [9.429, 9.084, 16.664], [7.512, 4.284, 18.88], [1.824, 6.789, 16.063], [7.794, 6.793, 18.072], [8.026, 10.146, 16.625], [1.402, 4.237, 18.774], [7.336, 2.852, 14.087], [7.776, 5.284, 17.165]]}, "structure_after_r2SCAN": {"cell_angstrom": [10.5, 10.5, 30.0], "elements": "O O Si O O O O Si Si O O Si O O O Si O O Si Si Si O O Si O O O Si O O Si Si O O O O O Si Si O O O Si Si O O Si O O Si O O O O O O O O O Si O Si Si O O O O Si Si O O Si O Hf O Hf O Hf Hf O O Hf Hf O O O O Hf O O O O O O O Hf O Hf O Hf O Hf O O Hf O O Hf O O O Hf O Hf O O O O O Hf O O O Hf O O O O Hf Hf O Hf Hf Hf O O O Hf O O O O O Hf O O Sr O O O Sr Sr O V O O O O O O V O V O Sr V", "tags": "0111010001010011100100100000110011000100101011101110101000011010111101111122111211212222112221121111121221112222222211111211121212211212222112221111111111111111111111", "positions_angstrom": [[2.293, 9.936, 7.465], [7.297, 0.236, 10.763], [6.745, 2.722, 19.181], [2.618, 6.134, 10.327], [10.026, 10.475, 7.67], [9.401, 8.85, 11.62], [7.614, 9.796, 6.361], [3.198, 8.731, 6.871], [0.568, 2.601, 8.938], [2.998, 8.636, 11.362], [9.346, 1.275, 5.573], [3.867, 10.002, 11.851], [1.461, 1.271, 8.946], [9.196, 4.045, 5.705], [10.371, 4.486, 11.592], [6.899, 5.902, 9.968], [2.923, 4.888, 14.89], [6.15, 9.936, 8.517], [1.002, 10.329, 8.365], [10.462, 6.11, 11.604], [3.392, 6.002, 7.747], [3.493, 7.612, 8.023], [4.839, 0.005, 15.268], [0.441, 7.893, 6.07], [5.853, 1.203, 6.555], [0.282, 7.858, 7.712], [1.754, 5.787, 7.813], [6.083, 5.442, 7.012], [7.36, 7.338, 10.588], [4.684, 0.248, 10.607], [0.398, 6.431, 8.522], [9.341, 2.633, 6.494], [9.103, 6.503, 12.348], [3.585, 3.988, 11.394], [2.081, 8.043, 5.798], [0.166, 2.857, 7.396], [4.703, 9.292, 6.389], [2.917, 4.561, 10.009], [6.062, 10.117, 6.9], [10.09, 9.16, 5.489], [8.484, 4.293, 14.642], [6.029, 2.026, 9.016], [10.107, 4.252, 15.037], [9.2, 10.286, 6.265], [0.524, 9.628, 9.769], [1.64, 3.648, 9.664], [9.862, 10.177, 10.809], [9.614, 5.577, 7.927], [8.526, 0.176, 9.913], [4.719, 4.986, 12.154], [9.773, 2.718, 9.87], [6.267, 6.156, 8.455], [3.938, 6.386, 12.491], [4.55, 5.86, 6.546], [6.736, 8.81, 16.653], [10.116, 6.56, 5.558], [7.469, 5.895, 6.239], [5.995, 3.833, 7.016], [8.076, 2.392, 7.474], [6.023, 0.517, 9.723], [2.096, -0.268, 15.703], [9.087, 5.544, 6.35], [8.986, 3.735, 10.891], [3.85, 4.76, 8.717], [10.474, 0.633, 11.918], [1.243, 6.852, 12.295], [5.777, 5.281, 10.965], [2.744, 7.076, 11.648], [6.465, 2.39, 7.498], [0.375, 5.648, 14.778], [0.074, 6.602, 10.057], [8.214, 7.788, 11.903], [6.404, 3.9, 20.276], [8.789, 0.076, 19.565], [4.89, -0.096, 21.902], [8.382, 1.166, 23.481], [3.592, 6.642, 16.513], [1.272, 4.965, 19.737], [3.47, 2.937, 18.5], [6.628, 2.317, 23.91], [4.907, 7.346, 18.65], [6.837, 7.828, 18.543], [10.128, 3.752, 22.378], [10.186, 9.289, 20.381], [4.889, 5.154, 21.896], [10.135, -0.125, 23.855], [1.378, -0.091, 21.897], [4.884, 6.413, 23.478], [7.675, 10.397, 14.888], [5.381, 1.888, 18.771], [10.137, 7.567, 23.908], [8.385, 7.882, 22.095], [4.886, 7.881, 22.089], [6.807, 6.386, 19.969], [2.978, 1.197, 19.585], [4.882, 1.166, 23.481], [8.629, 8.875, 18.447], [4.781, 5.577, 19.772], [2.774, 6.395, 19.528], [4.827, 5.356, 15.403], [6.467, 9.417, 19.87], [1.379, 1.167, 23.48], [7.404, 8.282, 13.16], [1.378, 2.633, 22.088], [1.381, 6.417, 23.475], [10.218, 6.319, 19.367], [3.236, 4.003, 20.284], [6.031, 8.884, 14.398], [6.638, -0.124, 23.852], [4.881, 2.628, 22.086], [3.131, 5.124, 23.84], [10.134, 9.004, 22.381], [8.377, 5.159, 21.898], [3.13, 3.747, 22.376], [8.379, 2.632, 22.09], [1.373, 5.157, 21.895], [9.785, 4.197, 16.665], [2.179, 7.615, 14.518], [6.315, 4.114, 16.026], [10.133, 7.605, 17.754], [7.59, 1.584, 19.866], [3.132, 7.564, 23.906], [3.212, 9.173, 20.232], [4.675, -0.011, 19.711], [10.04, 3.97, 20.275], [6.632, 5.124, 23.854], [4.653, 4.532, 18.101], [6.632, 7.566, 23.911], [2.971, 7.738, 18.044], [6.637, 8.999, 22.384], [8.39, -0.091, 21.899], [1.396, -0.23, 19.817], [8.454, 5.164, 19.641], [6.63, 3.751, 22.38], [3.254, 1.872, 16.752], [10.129, 2.318, 23.908], [3.132, -0.125, 23.848], [8.383, 6.414, 23.482], [3.131, 2.316, 23.906], [3.936, 9.755, 17.801], [5.577, 7.066, 14.853], [1.384, 7.884, 22.084], [10.128, 5.125, 23.85], [3.135, 9.0, 22.381], [8.136, 4.845, 10.022], [1.208, 8.872, 18.32], [0.448, 2.014, 16.923], [8.58, 0.646, 17.297], [8.13, 3.039, 11.978], [1.244, 6.675, 17.075], [1.452, 2.45, 12.412], [0.951, 9.446, 13.505], [10.883, 2.916, 14.576], [3.553, 0.224, 16.307], [2.801, 0.457, 12.553], [4.974, 9.419, 12.855], [5.234, 4.328, 13.521], [10.512, 1.012, 19.136], [9.612, 8.779, 16.055], [7.725, 3.701, 18.284], [1.971, 6.275, 15.398], [8.211, 6.302, 17.769], [8.208, 9.787, 16.362], [1.652, 3.712, 18.244], [7.011, 2.565, 13.884], [7.943, 4.579, 16.451]]}, "run_times": ["melt and quench of 2 cells with the learned potential PET-MAD, 64 runs (166 atoms): 2,007 to 5,670 s each on 4 vCPUs (AMD EPYC, Intel Xeon).", "r²SCAN relaxation, 128 runs (166 atoms): 115 to 1,144 s each on 16 vCPUs (AMD EPYC, Intel Xeon).", "HSE06 single point, 4 runs (166 atoms): 723 to 1,045 s each on 16 vCPUs (AMD EPYC, Intel Xeon)."]}